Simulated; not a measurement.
{"title": "On Ir(111) with an adatom, one Ir atom takes 2 HCOO", "sort": "ligands on a metal's adatom", "process": "A model of a step in thermal atomic layer etching. Materials and reagents are varied systematically, so this pair needn't be a known or workable etch.", "surface": "Ir(111) with an adatom. The reacting atom is the added Ir. It starts with 3 Ir as neighbours.", "notation": "Each energy is that of its equation's right side less the left, so it's negative where energy is released. What isn't in square brackets is a gas.", "series": [{"series": "On metals with an adatom, a metal atom takes 2 HCOO", "what_changes": "the surface", "here": "Ir(111) with an adatom"}, {"series": "On a face-centred cubic metal's (111) face with an adatom, a metal atom takes 2 HCOO", "what_changes": "the metal", "here": "Ir"}, {"series": "On Ir(111) with an adatom, one Ir atom takes 2 of an anionic ligand", "what_changes": "the ligand", "here": "HCOO"}, {"series": "On Ir(111) with an adatom, one Ir atom takes one HCOO after another", "what_changes": "their number", "here": 2}], "method": {"slab": "The slab was cut from the crystal at r²SCAN+rVV10's lattice, with 3 atomic layers, of which the lowest is held at the bulk's places. One further atom sits where the crystal would go on. For this record DFT relaxed all but the 25 held atoms of the slab's 76 (Ir₇₆), in a periodic cell of 13.55 by 13.55 Å at 60° (1.59 nm²) that is 25 Å high.", "dft": "Plane-wave PAW DFT in our DFT code, with a cutoff of 570 eV (around which the plane waves fade out), a 3×3 mesh of k-points centred on Γ, Gaussian smearing of 0.1 eV and a dipole correction. Each gas is one molecule in a box, at the same cutoff. Structures were converged on r²SCAN+rVV10's own forces, to 0.03 eV/Å unless a doubt says otherwise, by our optimiser, in which a learned potential only chooses the next point. Each energy is then a single point with a search for lower electronic states, magnetic ones included. The values in rev-vdW-DF2 and RPBE are such single points on r²SCAN+rVV10's structures, and not those methods' own minima or saddles. RPBE has no dispersion term, so can put a state that dispersion binds, as it does a large adsorbed molecule, far too high.", "search": "Each changed surface was searched with the potential PET-MAD-S 1.6, learned from r²SCAN without spin, with D3(BJ) added, in 144 relaxations from random starts, short hot dynamics and ligands placed anew. The lowest forms were then annealed and ranked again by a second learned potential, for further starts. Only forms in which every ligand is whole and bonded to the reacting atom, and no other metal atom has moved by over 1.6 Å, were counted. Each ligand also had to be no more than 0.3 Å further from the adatom than from the terrace. Molecules' shapes and spins were searched with the learned potential OrbMol-v2. DFT relaxed the lowest one or few of each, and its own lowest is given. A lower form may exist.", "crystal": "The bulk crystal is Ir in the space group Fm-3m, relaxed in r²SCAN+rVV10, with a 21×21×21 mesh of k-points."}, "known_errors": ["This sort of step hasn't been checked against measurements on surfaces.", "A search with twice the effort and another seed led DFT to a form of one of the changed surfaces over 0.1 eV lower in 11 of 46 repeated cases (by up to 1.33 eV). Those repeats were made without any deeper search. On halides, slabs with 1.5 to 2.1 times the atoms changed 12 cases' energies by 0.076 eV on average (2.1% of their mean size), and by at most 0.22. VASP, on the same structures and where it found the same total moments, changed 26 cases' energies by 0.035 eV on average (1.3% of their mean size), and by at most 0.18. A finer k-mesh changed 24 cases' energies by 0.007 eV on average (0.2% of their mean size), and by at most 0.08.", "Molecules and crystals passed our check of the changes between like cases, against measured or tabulated enthalpies, which include the vibrations that these energies lack. r²SCAN+rVV10's mean errors, with their shares of the enthalpies' mean size, were 0.17 eV (5%) for 19 sublimations of halides, 0.10 eV (9%) for 13 gaseous dimers and adducts, 0.31 eV (33%) for 9 gas reactions that each exchange two to four F for Cl (half of it from InF₃ alone) and 0.33 eV (35%) for 4 reactions that form gaseous acetylacetonates. In the first two groups its values mostly lie above the enthalpies. On r²SCAN+rVV10's structures the four shares were 4, 8, 50 and 52% in HSE06-D3(BJ); 11, 10, 39 and 46% in rev-vdW-DF2; 43, 42, 41 and 53% in RPBE; 4, 5, 35 and 24% in ωB97M-V.", "Energies are electronic ones, extrapolated to no smearing, with no zero-point, thermal or entropy terms and no spin–orbit coupling. They hold for this slab and coverage, and the slab's size wasn't varied for this case.", "These are differences between minima. No barrier was calculated, nor any decomposition of the ligands, and each gas is the one written molecule, though some would condense or form larger ones."], "values": [{"quantity": "energy to take up the last ligand from its acid", "definition": "[the surface with 1 HCOO on its Ir atom] + HCOOH → [the surface with 2 HCOO on its Ir atom] + 0.5 H₂", "eV": {"r²SCAN+rVV10": -1.21, "rev-vdW-DF2": -0.97, "RPBE": -0.26}, "agreement": "The 2 methods with dispersion agree on the sign, and span 0.24 eV, or 20% of r²SCAN+rVV10's value. RPBE, without dispersion, has the same sign as r²SCAN+rVV10."}, {"quantity": "energy for the atom to leave with its ligands", "definition": "[the surface with 2 HCOO on its Ir atom] → [the surface without its Ir atom] + Ir(HCOO)₂", "eV": {"r²SCAN+rVV10": 4.87, "rev-vdW-DF2": 4.47, "RPBE": 2.88}, "agreement": "The 2 methods with dispersion agree on the sign, and span 0.40 eV, or 8% of r²SCAN+rVV10's value. RPBE, without dispersion, has the same sign as r²SCAN+rVV10."}, {"quantity": "energy of the whole removal from this site", "definition": "[the starting surface] + 2 HCOOH → [the surface without its Ir atom] + Ir(HCOO)₂ + H₂", "eV": {"r²SCAN+rVV10": 1.95, "rev-vdW-DF2": 2.09, "RPBE": 1.95}, "agreement": "The 2 methods with dispersion agree on the sign, and span 0.14 eV, or 7% of r²SCAN+rVV10's value. RPBE, without dispersion, has the same sign as r²SCAN+rVV10."}, {"quantity": "energy of the whole removal from the bulk crystal", "definition": "[one Ir atom's share of the bulk crystal] + 2 HCOOH → Ir(HCOO)₂ + H₂", "eV": {"r²SCAN+rVV10": 4.09, "rev-vdW-DF2": 4.08, "RPBE": 3.74}, "agreement": "The 2 methods with dispersion agree on the sign, and span 0.01 eV, or 0% of r²SCAN+rVV10's value. RPBE, without dispersion, has the same sign as r²SCAN+rVV10."}], "notes": ["In rev-vdW-DF2 the atoms' moments differ much from r²SCAN+rVV10's in the starting surface.", "In RPBE the atoms' moments differ much from r²SCAN+rVV10's in the starting surface."], "states": {"about": "All of these are r²SCAN+rVV10's, unless a key names another method. An atom's number is its place in the cell, and a bonded neighbour is any atom within about 1.3 times the sum of the covalent radii. Atoms' moments are Hirshfeld's. Where a molecule has no bound empty level, its LUMO is a state of its box. A d band's centre is taken from 10 eV below the Fermi level to 5 eV above. The dipole is the whole cell's, and is positive where its positive end is on top. Numbers differ from state to state. Positions are those of the reacting atom, its ligands and their bonded neighbours, or of the atoms around a vacancy, with the vacuum along +z.", "each": [{"state": "the starting surface", "formula": "Ir₇₆", "bonded_neighbours_Å": {"Ir76": "Ir64 2.47, Ir63 2.47, Ir68 2.47"}, "bonds_that_tie_it_to_the_surface_Å": {"Ir76": [2.47, 2.47, 2.47]}, "bader_charges_e": {"Ir76": -0.07}, "moments_muB": {"cell": 1.5, "Ir76": 0.87}, "work_function_eV": 5.13, "d_band_centres_from_the_fermi_level_eV": {"Ir76": -1.83}, "dipole_e_Å": 0.3, "positions_Å": "Ir63 8.08 4.66 10.39; Ir64 10.90 4.66 10.39; Ir68 9.49 7.10 10.39; Ir76 9.49 5.48 12.26"}, {"state": "the surface with 1 HCOO on its Ir atom", "formula": "Ir₇₆CHO₂", "other_starts_relaxed_by_dft_lie_higher_by_eV": [0.21, 0.24, 0.24], "bonded_neighbours_Å": {"Ir76": "O79 2.01, Ir64 2.42, Ir68 2.42, Ir69 2.50"}, "bonds_that_tie_it_to_the_surface_Å": {"Ir76": [2.42, 2.42, 2.5]}, "ligands'_bonds_to_metal_atoms_Å": ["HCOO: O77–Ir63 2.14, O79–Ir76 2.01"], "rise_from_its_starting_place_Å": -0.13, "bader_charges_e": {"Ir76": 0.24, "O77": -1.19, "O79": -1.16, "sum over the ligands": -0.56}, "work_function_eV": 5.03, "d_band_centres_from_the_fermi_level_eV": {"Ir76": -2.16}, "dipole_e_Å": 0.38}, {"state": "the surface with 2 HCOO on its Ir atom", "formula": "Ir₇₆C₂H₂O₄", "other_starts_relaxed_by_dft_lie_higher_by_eV": [0.29, 0.49], "bonded_neighbours_Å": {"Ir76": "O81 2.07, O79 2.07, Ir68 2.40, Ir64 2.48, Ir69 2.48"}, "bonds_that_tie_it_to_the_surface_Å": {"Ir76": [2.4, 2.48, 2.48]}, "ligands'_bonds_to_metal_atoms_Å": ["HCOO: O77–Ir63 2.11, O79–Ir76 2.07", "HCOO: O81–Ir76 2.07, O83–Ir73 2.11"], "rise_from_its_starting_place_Å": -0.12, "bader_charges_e": {"Ir76": 0.5, "O77": -1.18, "O79": -1.17, "O81": -1.17, "O83": -1.18, "sum over the ligands": -1.1}, "work_function_eV": 4.99, "d_band_centres_from_the_fermi_level_eV": {"Ir76": -2.19}, "dipole_e_Å": 0.43, "positions_Å": "Ir63 8.12 4.69 10.39; Ir64 10.85 4.55 10.37; Ir68 9.39 7.10 10.34; Ir69 12.32 7.11 10.37; Ir73 10.85 9.40 10.39; Ir76 10.78 6.30 12.13; O77 7.92 4.50 12.49; C78 8.60 4.77 13.51; O79 9.68 5.39 13.64; H80 8.17 4.39 14.45; O81 11.01 7.70 13.64; C82 11.01 8.95 13.51; O83 10.91 9.67 12.49; H84 11.12 9.51 14.45"}, {"state": "HCOOH", "formula": "CH₂O₂", "bonded_neighbours_Å": {"H1": "O2 0.97"}, "bader_charges_e": {"H1": 0.59, "O4": -1.21}}, {"state": "H₂", "formula": "H₂", "bonded_neighbours_Å": {"H1": "H2 0.74"}, "bader_charges_e": {"H1": 0.0, "H2": 0.0}}, {"state": "the surface without its Ir atom", "formula": "Ir₇₅", "work_function_eV": 5.44, "dipole_e_Å": 0.0}, {"state": "Ir(HCOO)₂", "formula": "IrC₂H₂O₄", "bonded_neighbours_Å": {"Ir1": "O4 2.04, O8 2.04, O2 2.04, O6 2.04, C7 2.41, C3 2.41"}, "bader_charges_e": {"Ir1": 1.01, "O2": -1.12, "O4": -1.12, "O6": -1.12, "O8": -1.12}, "moments_muB": {"molecule": 1.0, "Ir1": 0.91}, "homo_lumo_gap_eV": {"r²SCAN+rVV10": 1.25}, "positions_Å": "Ir1 9.00 8.50 7.99; O2 7.07 8.85 8.55; C3 7.27 10.10 8.52; O4 8.45 10.45 8.19; H5 6.49 10.83 8.76; O6 10.93 8.15 7.44; C7 10.73 6.90 7.47; O8 9.55 6.55 7.80; H9 11.51 6.17 7.23"}]}, "run_times": ["r²SCAN+rVV10 relaxation in our DFT code, with the learned potential PET-MAD choosing the steps, 8 runs (76 to 84 atoms): 557 to 1,740 s each on 32 vCPUs (AMD EPYC, Intel Xeon).", "r²SCAN+rVV10 single point in our DFT code, with a search for lower electronic states, 8 runs (76 to 84 atoms): 857 to 1,869 s each on 32 vCPUs (AMD EPYC, Intel Xeon).", "rev-vdW-DF2 single point in our DFT code, with a search for lower electronic states (76 atoms): 478 s on 32 vCPUs (AMD EPYC).", "RPBE single point in our DFT code, with a search for lower electronic states (76 atoms): 606 s on 32 vCPUs (Intel Xeon).", "search for low forms with the learned potential PET-MAD and D3(BJ), 3 runs (75 to 84 atoms): 968 to 1,836 s each on 16 vCPUs (AMD EPYC, Intel Xeon).", "anneals by molecular dynamics, and relaxations with a learned potential, and not DFT, 3 runs (75 to 84 atoms): 46 to 126 s each on one shared H100.", "rev-vdW-DF2 single point in our DFT code, with a search for lower electronic states, 3 runs (75 to 84 atoms): 799 to 1,406 s each on 16 vCPUs (AMD EPYC).", "RPBE single point in our DFT code, with a search for lower electronic states, 3 runs (75 to 84 atoms): 591 to 1,094 s each on 16 vCPUs (AMD EPYC).", "search for a molecule's low forms with the learned potential OrbMol-v2, 3 runs (2 to 9 atoms): 11 to 43 s each on 8 vCPUs (AMD EPYC).", "r²SCAN+rVV10 relaxation of a molecule in our DFT code, with the learned potential OrbMol-v2 choosing the steps, 3 runs (2 to 9 atoms): 10 to 250 s each on 16 vCPUs (AMD EPYC).", "r²SCAN+rVV10 single point of a molecule in our DFT code, with a search for lower electronic states, 2 runs (2 to 5 atoms): 37 to 40 s each on 8 vCPUs (AMD EPYC).", "rev-vdW-DF2 single point of a molecule in our DFT code, with a search for lower electronic states, 2 runs (2 to 5 atoms): 16 to 21 s each on 8 vCPUs (AMD EPYC).", "RPBE single point of a molecule in our DFT code, with a search for lower electronic states, 2 runs (2 to 5 atoms): 8 to 13 s each on 8 vCPUs (AMD EPYC).", "r²SCAN+rVV10 relaxation in our DFT code, with the learned potential PET-MAD choosing the steps (75 atoms): 229 s on 16 vCPUs (AMD EPYC).", "r²SCAN+rVV10 single point in our DFT code, with a search for lower electronic states (75 atoms): 2,100 s on 16 vCPUs (AMD EPYC).", "r²SCAN+rVV10 single point of a molecule in our DFT code, with a search for lower electronic states (9 atoms): 105 s on 16 vCPUs (AMD EPYC).", "rev-vdW-DF2 single point of a molecule in our DFT code, with a search for lower electronic states (9 atoms): 65 s on 16 vCPUs (AMD EPYC).", "RPBE single point of a molecule in our DFT code, with a search for lower electronic states (9 atoms): 33 s on 16 vCPUs (AMD EPYC).", "r²SCAN+rVV10 single point of the bulk crystal in our DFT code, with a search for lower electronic states (1 atoms): 9 s on 16 vCPUs (AMD EPYC).", "rev-vdW-DF2 single point of the bulk crystal in our DFT code, with a search for lower electronic states (1 atoms): 8 s on 16 vCPUs (AMD EPYC).", "RPBE single point of the bulk crystal in our DFT code, with a search for lower electronic states (1 atoms): 6 s on 16 vCPUs (AMD EPYC)."]}